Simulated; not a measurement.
{"material": "amorphous SiO₂/largely crystalline HfO₂ with an oxide layer of 75% Ac and 25% Y", "family": "dipole layers between amorphous silica and largely crystalline hafnia", "design": {"dopant": "Y", "codopant": "Ac", "share": 75}, "added_cations_1e14_per_cm2": {"Ac": 5.44, "Y": 1.81}, "method": "Learned potentials made this structure. NEP89 quenched the two films, and PET-MAD relaxed them, and then, with every mass set to 25 u, melted the middle of the stack at 5000 K, held it at 3200 K for 4.5 ps, cooled it to 1400 K in 9 ps and then to 100 K, and relaxed it. r²SCAN at 500 eV (PAW, Γ point, dipole correction) then relaxed it for up to 12 steps, towards 0.12 eV/Å. Atoms tagged 0 stayed where the potentials put them, and those tagged 2 moved as one body. The undoped stacks' and crystalline oxides' values were calculated beforehand in the DFT code, with the same PAW files. A threshold shift is the vacuum step of a blank, which is the same stack with a layer of HfO₂, less this stack's.", "check_against_measurements": "This method missed its check: for six elements, differences between mean shifts were 0.32 V off, where 0.25 was allowed and predicting no change gives 0.44. That supports a large change's direction, and not its size. The other quantities are unchecked. No measured shift was compared for Ac. Measured with Y alone, in other stacks: −0.14 V for 0.1 nm of its oxide, and −0.22 V for 0.7 nm (Zheng et al., IEEE Transactions on Electron Devices, 2022).", "limits": "There is no silicon channel, gate metal or fixed charge, and the layer was put at the interface by hand. The potentials have no explicit long-range electrostatics. PET-MAD's energies favour large dipoles more than r²SCAN's do, so it probably exaggerates differences between layers. The slab's free faces can set its gap. The melt's height is fixed by an assumed volume for each oxide, which the added thickness mostly repeats.", "note": "This is one small glass. Its step scatters from glass to glass by 0.6 to 1.2 V, depending on the layer, so only the mean of many is a prediction. A state's shares are as the DFT code divides it among the atoms, and another division would give other shares.", "zero_of_the_shifts": "The blank only adds HfO₂ to HfO₂, which should shift nothing, yet its vacuum step lies 0.26 ± 0.05 V from that of the stack with no layer, for an unknown cause. So the zero of these shifts is unsure by about that much, and those from the blank were mostly more negative than the measured ones.", "threshold_shift_of_all_cells_V": {"mean": -0.555, "standard_error": 0.07, "cells": 128, "mean_from_the_stack_with_no_layer": -0.291}, "r2SCAN": {"vacuum_step_hafnia_less_silica_eV": -1.03, "slab_gap_eV": 4.028, "highest_filled_state_shares": {"O": 0.92, "Si": 0.0, "Hf": 0.03, "Ac": 0.05, "Y": 0.0}, "lowest_empty_state_shares": {"O": 0.49, "Si": 0.01, "Hf": 0.45, "Ac": 0.03, "Y": 0.02}, "threshold_shift_V": -0.26, "largest_force_left_eV_per_angstrom": 0.108, "dopants": {"Ac": {"effective_coordination_number": 5.74, "oxygen_bond_angstrom": 2.54, "share_of_its_oxygens_on_Si": 0.31, "share_of_its_oxygens_on_Hf": 0.69}, "Y": {"effective_coordination_number": 4.5, "oxygen_bond_angstrom": 2.227, "share_of_its_oxygens_on_Si": 0.44, "share_of_its_oxygens_on_Hf": 0.56}}, "Si_O_Si_bridges": 44, "oxygens_on_one_Si": 8, "O_O_bonds": 0}, "structure_from_the_learned_potentials": {"cell_angstrom": [10.5, 10.5, 30.0], "elements": "O Si O Si O O O Si Si Si Si O O O O O O O Si O O O O O O O O Si Si O O O Si Si Si Si O O O O O Si O Si Si O O Si O O O Si Si Si O O Si O O O O O O O O O O Si Si O O Si O O O Hf Hf O O O O Hf Hf O O Hf O O O Hf Hf O Hf O O O O O O Hf Hf Hf O Hf Hf O O O O O O O O O Hf Hf Hf O O O O Hf Hf O O O Hf O O Hf O Hf Hf O Hf O O O O Hf O O O O O O Ac O Ac O Y O O O O O Ac Ac O Ac Y Ac O O", "tags": "00011100100010000111001100100010110000110000111000011111110011111011111012211122112222122111112111222211121111111112222122222211112121212212222211111111111111111111", "positions_angstrom": [[5.39, 8.342, 5.975], [2.246, 3.444, 6.059], [2.34, 6.485, 8.043], [2.236, 8.769, 11.72], [9.059, 5.389, 10.771], [5.312, 9.294, 13.85], [1.194, 2.421, 5.341], [0.856, 8.887, 6.557], [7.842, 4.514, 10.197], [4.861, 2.137, 6.673], [2.404, 6.354, 6.414], [0.125, 1.775, 7.666], [9.691, 9.066, 10.345], [1.341, 10.381, 6.12], [5.27, 7.155, 8.291], [6.27, 3.005, 6.685], [5.158, 4.375, 8.534], [3.822, 3.426, 10.666], [1.286, 1.171, 11.41], [5.454, 6.678, 12.983], [3.773, 2.955, 5.766], [7.704, 4.504, 8.569], [8.8, 8.939, 12.913], [5.427, 3.968, 12.847], [3.962, 6.274, 6.045], [1.108, 8.76, 8.155], [2.424, 8.05, 10.297], [6.443, 4.4, 7.538], [5.823, 9.786, 6.589], [7.312, 9.922, 6.0], [7.646, 0.208, 10.392], [1.628, 7.661, 5.819], [6.264, 5.343, 12.566], [7.294, 1.701, 10.916], [0.986, 2.712, 8.646], [5.941, 8.342, 9.146], [6.418, 5.698, 6.546], [5.719, 9.681, 8.217], [0.757, 8.503, 12.338], [0.601, 4.52, 14.159], [4.353, 1.982, 8.225], [0.433, 1.247, 6.163], [5.031, 0.62, 6.115], [8.786, 10.09, 6.552], [1.381, 4.005, 12.866], [5.33, 8.756, 10.574], [2.982, 4.171, 13.091], [1.553, 7.498, 9.056], [9.752, 8.802, 6.289], [9.444, 0.815, 5.701], [1.853, 4.984, 5.724], [4.06, 3.232, 12.305], [0.082, 5.177, 10.291], [4.587, 7.837, 13.732], [10.385, 0.472, 11.849], [2.413, 10.421, 11.568], [9.927, 9.405, 11.916], [5.931, 2.146, 10.144], [0.121, 3.906, 9.294], [8.699, 10.322, 8.168], [7.557, 8.189, 9.275], [7.532, 5.149, 13.536], [6.577, 5.203, 10.963], [0.37, 6.588, 9.612], [1.447, 1.745, 9.897], [2.088, 3.343, 7.658], [0.986, 4.943, 11.592], [8.403, 9.548, 9.521], [4.763, 3.028, 9.398], [8.234, 2.996, 10.729], [3.297, 8.21, 12.779], [5.295, 6.881, 6.689], [1.252, 1.63, 20.063], [7.845, 0.48, 24.655], [7.516, 9.23, 22.841], [4.299, 5.869, 20.567], [7.426, 5.664, 20.209], [9.635, 8.974, 18.548], [10.285, 0.485, 24.604], [4.988, 9.237, 22.645], [4.182, 7.437, 15.244], [4.767, 2.75, 17.22], [1.154, 3.98, 23.13], [2.594, 3.979, 24.657], [5.035, 7.485, 24.603], [8.99, 5.73, 24.23], [4.012, 4.496, 16.701], [7.844, 3.98, 24.659], [2.267, 2.23, 22.842], [9.884, 2.348, 20.46], [9.403, 7.186, 17.387], [3.267, 9.579, 20.308], [2.389, 3.409, 19.857], [5.9, 0.541, 20.917], [2.594, 0.479, 24.656], [9.068, 4.298, 19.815], [5.393, 9.707, 18.167], [6.573, 2.412, 18.674], [7.517, 2.232, 22.843], [3.739, 5.73, 24.231], [3.74, 9.229, 24.23], [6.404, 3.982, 23.131], [5.739, 1.356, 16.071], [8.453, 3.644, 17.601], [9.139, 9.044, 20.525], [2.266, 9.23, 22.842], [0.585, 6.594, 18.51], [5.988, 7.253, 20.962], [9.623, 4.955, 16.778], [0.784, 3.944, 21.053], [1.546, 3.471, 18.072], [6.704, 3.934, 21.088], [3.961, 2.248, 19.054], [4.007, 7.438, 19.091], [5.471, 2.44, 20.438], [1.153, 0.48, 23.131], [8.99, 2.231, 24.232], [10.285, 3.986, 24.6], [10.239, 2.238, 22.646], [6.664, 4.031, 16.552], [7.845, 7.48, 24.656], [1.154, 7.481, 23.128], [8.99, 9.23, 24.231], [2.594, 7.479, 24.654], [10.238, 9.24, 22.644], [10.238, 5.739, 22.645], [5.258, 9.184, 20.163], [1.026, 7.684, 20.929], [9.118, 0.542, 20.712], [0.237, 5.855, 20.354], [2.267, 5.729, 22.842], [2.223, 8.328, 19.277], [6.404, 7.48, 23.13], [2.048, 9.601, 17.744], [6.403, 0.48, 23.13], [5.574, 5.267, 19.223], [7.517, 5.73, 22.844], [10.285, 7.486, 24.601], [4.011, 3.879, 20.972], [3.739, 2.23, 24.232], [4.989, 2.236, 22.648], [5.034, 3.984, 24.603], [5.035, 0.482, 24.602], [4.988, 5.739, 22.646], [2.384, 5.525, 19.938], [4.181, 1.707, 12.718], [4.068, 9.989, 16.211], [6.945, 1.354, 12.444], [5.768, 6.254, 16.92], [7.836, 6.077, 18.307], [1.277, 1.236, 17.88], [8.565, 2.148, 16.235], [1.304, 2.425, 12.431], [0.19, 7.219, 15.852], [8.967, 6.954, 20.636], [7.931, 7.502, 16.006], [7.618, 0.305, 17.944], [9.232, 6.876, 14.029], [9.574, 2.005, 18.491], [1.583, 5.186, 16.357], [5.209, 10.396, 11.981], [7.128, 2.677, 14.501], [7.346, 9.146, 19.827], [3.09, 1.603, 16.627]]}, "structure_after_r2SCAN": {"cell_angstrom": [10.5, 10.5, 30.0], "elements": "O Si O Si O O O Si Si Si Si O O O O O O O Si O O O O O O O O Si Si O O O Si Si Si Si O O O O O Si O Si Si O O Si O O O Si Si Si O O Si O O O O O O O O O O Si Si O O Si O O O Hf Hf O O O O Hf Hf O O Hf O O O Hf Hf O Hf O O O O O O Hf Hf Hf O Hf Hf O O O O O O O O O Hf Hf Hf O O O O Hf Hf O O O Hf O O Hf O Hf Hf O Hf O O O O Hf O O O O O O Ac O Ac O Y O O O O O Ac Ac O Ac Y Ac O O", "tags": "00011100100010000111001100100010110000110000111000011111110011111011111012211122112222122111112111222211121111111112222122222211112121212212222211111111111111111111", "positions_angstrom": [[5.39, 8.342, 5.975], [2.246, 3.444, 6.059], [2.34, 6.485, 8.043], [2.212, 8.764, 11.726], [9.133, 5.33, 10.822], [5.458, 8.991, 13.766], [1.194, 2.421, 5.341], [0.856, 8.887, 6.557], [7.918, 4.463, 10.191], [4.861, 2.137, 6.673], [2.404, 6.354, 6.414], [0.125, 1.775, 7.666], [9.715, 9.06, 10.303], [1.341, 10.381, 6.12], [5.27, 7.155, 8.291], [6.27, 3.005, 6.685], [5.158, 4.375, 8.534], [3.915, 3.342, 10.695], [1.254, 1.15, 11.37], [5.243, 6.454, 12.794], [3.773, 2.955, 5.766], [7.704, 4.504, 8.569], [8.742, 8.967, 12.848], [5.577, 3.775, 12.855], [3.962, 6.274, 6.045], [1.108, 8.76, 8.155], [2.41, 8.02, 10.31], [6.443, 4.4, 7.538], [5.823, 9.786, 6.589], [7.312, 9.922, 6.0], [7.609, 0.14, 10.367], [1.628, 7.661, 5.819], [6.265, 5.234, 12.546], [7.363, 1.682, 10.845], [0.986, 2.712, 8.646], [5.941, 8.342, 9.146], [6.418, 5.698, 6.546], [5.719, 9.681, 8.217], [0.713, 8.5, 12.318], [0.684, 4.585, 13.972], [4.353, 1.982, 8.225], [0.433, 1.247, 6.163], [5.031, 0.62, 6.115], [8.786, 10.09, 6.552], [1.502, 3.988, 12.752], [5.344, 8.701, 10.578], [3.093, 3.995, 13.094], [1.553, 7.498, 9.056], [9.752, 8.802, 6.289], [9.444, 0.815, 5.701], [1.853, 4.984, 5.724], [4.198, 3.055, 12.321], [0.148, 5.18, 10.275], [4.542, 7.64, 13.662], [10.324, 0.494, 11.814], [2.322, 10.393, 11.531], [9.892, 9.418, 11.883], [6.07, 2.185, 10.019], [0.121, 3.906, 9.294], [8.699, 10.322, 8.168], [7.56, 8.163, 9.234], [7.543, 5.271, 13.519], [6.632, 5.088, 10.952], [0.34, 6.596, 9.571], [1.454, 1.733, 9.866], [2.088, 3.343, 7.658], [1.21, 4.945, 11.451], [8.411, 9.51, 9.498], [4.815, 3.012, 9.393], [8.364, 2.937, 10.67], [3.243, 8.195, 12.806], [5.295, 6.881, 6.689], [1.836, 1.59, 19.765], [8.443, 0.406, 24.428], [8.115, 9.156, 22.614], [4.853, 5.787, 20.375], [8.0, 5.607, 20.008], [10.201, 8.93, 18.348], [10.884, 0.411, 24.377], [5.586, 9.162, 22.418], [4.191, 7.213, 15.173], [5.368, 2.708, 16.958], [1.752, 3.906, 22.903], [3.192, 3.905, 24.43], [5.633, 7.411, 24.376], [9.588, 5.656, 24.003], [4.551, 4.437, 16.495], [8.443, 3.906, 24.432], [2.865, 2.156, 22.615], [10.492, 2.282, 20.232], [9.915, 7.124, 17.208], [3.868, 9.666, 20.118], [2.976, 3.358, 19.562], [6.487, 0.498, 20.711], [3.193, 0.405, 24.429], [9.656, 4.249, 19.605], [5.966, 9.632, 17.968], [7.171, 2.353, 18.442], [8.115, 2.157, 22.616], [4.337, 5.655, 24.004], [4.338, 9.154, 24.003], [7.002, 3.908, 22.904], [6.334, 1.298, 15.806], [8.993, 3.602, 17.431], [9.708, 8.987, 20.303], [2.865, 9.156, 22.615], [1.135, 6.53, 18.274], [6.6, 7.178, 20.754], [10.118, 4.959, 16.597], [1.392, 3.876, 20.825], [2.071, 3.45, 17.808], [7.281, 3.867, 20.867], [4.563, 2.233, 18.791], [4.563, 7.455, 19.019], [6.049, 2.38, 20.187], [1.752, 0.406, 22.904], [9.589, 2.157, 24.005], [10.884, 3.911, 24.373], [10.838, 2.163, 22.419], [7.206, 3.97, 16.359], [8.443, 7.406, 24.429], [1.753, 7.406, 22.901], [9.588, 9.156, 24.004], [3.192, 7.405, 24.427], [10.837, 9.165, 22.417], [10.836, 5.665, 22.418], [5.858, 9.128, 19.942], [1.646, 7.614, 20.718], [9.778, 0.471, 20.54], [0.836, 5.784, 20.097], [2.865, 5.655, 22.615], [2.811, 8.413, 19.148], [7.002, 7.406, 22.903], [2.581, 9.626, 17.581], [7.002, 0.406, 22.903], [6.103, 5.192, 19.025], [8.115, 5.655, 22.617], [10.884, 7.411, 24.374], [4.569, 3.797, 20.769], [4.338, 2.155, 24.005], [5.587, 2.162, 22.421], [5.633, 3.91, 24.376], [5.634, 0.408, 24.375], [5.586, 5.665, 22.419], [2.97, 5.44, 19.667], [4.255, 1.499, 12.607], [4.568, 9.955, 16.053], [7.049, 1.36, 12.379], [6.25, 6.213, 16.746], [8.343, 5.992, 18.116], [1.778, 1.243, 17.565], [9.186, 2.131, 16.032], [1.274, 2.416, 12.37], [0.6, 7.243, 15.62], [9.562, 6.892, 20.412], [8.369, 7.564, 15.941], [8.205, 0.202, 17.627], [9.513, 6.837, 13.902], [10.11, 1.948, 18.289], [2.12, 5.245, 16.101], [5.5, 10.263, 12.044], [7.787, 2.727, 14.305], [7.919, 9.124, 19.635], [3.644, 1.584, 16.383]]}, "run_times": ["melt and quench of 2 cells with the learned potential PET-MAD, 64 runs (164 atoms): 2,298 to 8,428 s each on 4 vCPUs (AMD EPYC, Intel Xeon).", "r²SCAN relaxation, 128 runs (164 atoms): 363 to 3,059 s each on 16 vCPUs (AMD EPYC, Intel Xeon).", "HSE06 single point, 4 runs (164 atoms): 1,008 to 1,417 s each on 16 vCPUs (AMD EPYC, Intel Xeon)."]}